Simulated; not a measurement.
{"formula": "ZrIrSi", "space_group": "P-62m", "property": "relaxed structure and formation energy", "method": {"name": "r²SCAN", "program": "dft", "known_error": "On alloys and other crystals with few anions or none in our tests, it missed measured formation enthalpies by 0.05 eV per atom and volumes by 1.5% on average. Its competing phases and elements may have used any of our builds. Put on one zero, their energies agreed within 0.13 meV per atom in nine of ten, but about one magnetic run in fifty ended in another state."}, "notes": ["A learned potential took the relaxation's first steps, and DFT finished it. No distortion of lower symmetry was looked for, except any that an order of spins or orbitals brings, so the crystal may be unstable against one.", "The values with spin–orbit coupling rest on a further run, with no atom moved. All the others leave it out.", "The hull is built from a list of measured and predicted phases of these elements, in the same method. Most of those were relaxed by a learned potential and then loosely by DFT, which in a few left the potential's cell as it was.", "In our tests the cohesive energies of 22 transition metals missed by 0.4 eV per atom on average, and a compound carries its elements' errors in proportion.", "The states at the Fermi level are averaged over about 0.1 eV.", "A label such as Si1 counts that element's sites, in the structure's order.", "The formation energy is relative to ω-Zr (lower in r²SCAN than its usual form), fcc Ir and diamond Si."], "structure": {"cell": {"a": 6.461, "c": 3.973}, "sites": [["Zr", "3f", 0.4256, 0, 0], ["Ir", "3g", 0.7529, 0, 0.5], ["Si", "1a", 0, 0, 0], ["Si", "2d", "1/3", "2/3", 0.5]], "relaxed_in": "r²SCAN", "before_relaxation": {"source": "a calculated one from the Alexandria database", "space_group": "P-62m", "cell": {"a": 6.501, "c": 3.985}, "sites": [["Zr", "3f", 0.4242, 0, 0], ["Ir", "3g", 0.7533, 0, 0.5], ["Si", "1a", 0, 0, 0], ["Si", "2d", "1/3", "2/3", 0.5]]}}, "values": {"formation_energy_eV_per_atom": -1.164, "energy_above_hull_meV_per_atom": 36, "cohesive_energy_eV_per_atom": 6.99, "band_gap_eV": 0.0, "states_at_fermi_level_per_eV_per_atom": 0.46, "unenhanced_sommerfeld_coefficient_mJ_per_K2_per_mol_of_atoms": 1.08, "density_g_per_cm3": 10.8, "volume_Å3_per_atom": 15.96, "magnetic_order": "none", "formation_energy_with_spin_orbit_eV_per_atom": -1.158, "band_gap_with_spin_orbit_eV": 0.0, "states_at_fermi_level_with_spin_orbit_per_eV_per_atom": 0.43, "dimensions_of_bonding": 3, "is_polar": false, "nearest_neighbours_Å": {"Ir–Si": 2.48, "Zr–Si": 2.75}, "neighbours": {"Zr": "5 Si (1 at 2.75 and 4 at 2.77 Å), 6 Ir (2 at 2.90 and 4 at 3.11 Å) and 4 Zr at 3.34 Å", "Ir": "4 Si (2 at 2.48 and 2 at 2.55 Å), 2 Ir at 2.77 Å and 6 Zr (2 at 2.90 and 4 at 3.11 Å)", "Si1": "6 Ir at 2.55 Å and 3 Zr at 2.75 Å", "Si2": "3 Ir at 2.48 Å and 6 Zr at 2.77 Å"}, "shortest_distances_of_other_pairs_Å": {"Si–Si": 3.73}, "lowest_mixture_of_other_formulas": [{"formula": "Zr3Ir2Si3", "space_group": "Cmcm", "share_of_atoms": 0.533, "formation_energy_eV_per_atom": -1.105, "structure_is_by_analogy": true}, {"formula": "Zr4Ir7Si6", "space_group": "Im-3m", "share_of_atoms": 0.378, "formation_energy_eV_per_atom": -1.078, "structure_is_from": "Alexandria"}, {"formula": "ZrIr", "space_group": "Cmcm", "share_of_atoms": 0.089, "formation_energy_eV_per_atom": -0.972, "structure_is_from": "the Materials Project"}], "energy_above_that_mixture_meV_per_atom": -81}, "measured": ["Measured on ZrIrSi (Pnma): band gap 0 eV (a metal, no gap).", "Measured on IrSiZr (C37 (Co2Si type), Pnma): band gap 0 eV (a metal, no gap)."], "notes_on_the_results": {"notes": ["The crystal lies 36 meV per atom above another structure of this formula, one from the Materials Project in space group Pnma. That structure has a formation energy of −1.200 eV per atom and 16.0 Å³ per atom, and is listed with 12 atoms in its primitive cell. On its own mesh of k-points, that structure's gap is zero in r²SCAN. The Materials Project or the COD lists a sample in that space group.", "No lower state came from starting with parallel or opposed spins."]}, "run_times": {"relaxation_and_ground_state": ["The learned potential PET-MAD, first guess at the structure, which DFT may not use (9 atoms): 11 s on 4 vCPUs (AMD EPYC).", "r²SCAN single point, 8 runs (9 atoms): from 8 s (324 k-points, light settings) to 64 s (324 k-points, spin-polarised, light settings) on 4 vCPUs (Intel Xeon), summing to 3.7 min.", "r²SCAN single point, 4 runs (18 atoms, spin-polarised, light settings): from 8 s to 19 s (both of those: 180 k-points) on 16 vCPUs (AMD EPYC), summing to 51 s.", "r²SCAN relaxation (9 atoms, 360 k-points, 6 steps): 25 s on 4 vCPUs (Intel Xeon).", "r²SCAN single point with band energies (9 atoms, 360 k-points, bands at 144 k-points): 33 s on 4 vCPUs (Intel Xeon).", "r²SCAN single point with density of states (9 atoms, 200 k-points, 1,600-point k-mesh for the density of states): 24 s on 4 vCPUs (Intel Xeon).", "r²SCAN+SOC single point with density of states (9 atoms, 200 k-points, 1,600-point k-mesh for the density of states): 20 s on 16 vCPUs (AMD EPYC).", "Together these used 40 vCPU-minutes."]}}